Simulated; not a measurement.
{"formula": "In3CrF6", "space_group": "P4/mnc", "property": "Bader charges", "method": {"name": "r²SCAN+U (U = 1 eV on Cr), with Bader's analysis of the density", "program": "our DFT code", "known_error": "In our tests on over 100 crystals, our DFT code's and VASP's mean charges of an element differed by 0.01 e in the median, and by about 0.3 e at most, in perchlorates, where our DFT code's match a calculation with all the electrons."}, "notes": ["Sites are numbered by element in the order of the structure's list, and are given only where an element's atoms differ by 0.05 e or more.", "A Bader charge is not an oxidation state: in a salt it's usually smaller, and in an alloy it also counts how the atoms share the space.", "Our own script averages the atoms' charges, and gives any maximum of the density on a bond between two like atoms of a non-metal or metalloid to those atoms.", "The remaining notes are on the crystal's structure and ground state.", "In our tests on five chlorides and bromides, the gap in r²SCAN with a U was up to 1.5 eV too narrow. We have tested no fluoride, whose gap may be several eV too narrow.", "r²SCAN+U can choose the wrong magnetic order, or give one to a crystal that really has none."], "caution": "The crystal's structure or ground state is in some doubt; see the notes after the results.", "structure": {"cell": {"a": 6.192, "c": 9.081}, "sites": [["In", "2a", 0, 0, 0], ["In", "4d", 0, 0.5, 0.25], ["Cr", "2b", 0, 0, 0.5], ["F", "4e", 0, 0, 0.2884], ["F", "8h", 0.2196, 0.3673, 0]], "relaxed_in": "r²SCAN+U (U = 1 eV on Cr)", "starting_structure": "a calculated one from the Alexandria database"}, "values": {"mean_charges_e": {"In": 0.94, "Cr": 2.03, "F": -0.81}, "charges_of_unlike_sites_e": {"In1": 0.98, "In2": 0.92}, "mean_basin_volumes_Å3": {"In": 26.7, "Cr": 7.5, "F": 14.4}}, "ground_state": {"method": "r²SCAN+U", "program": "our DFT code", "energy_above_hull_meV_per_atom": 78, "magnetic_order": "antiferromagnetic", "kind_of_order_is_decided_in_this_method": false}, "notes_on_the_results": {"notes": ["The remaining notes are on the crystal's structure and ground state.", "Another structure of this formula, one from Alexandria in space group R-3, lies 57 meV per atom below the crystal.", "The magnetic order is undecided, since the lowest states are too close to rank with confidence."]}, "run_times": {"this_property": ["Our DFT code, r²SCAN+U single point with Bader charges (20 atoms, 108 k-points, spin-polarised): 24 s on 16 vCPUs (AMD EPYC)."]}}